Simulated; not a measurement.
{"formula": "Fr2NiPo2", "space_group": "Immm", "property": "refractive index and optical absorption", "method": {"name": "r²SCAN with spin–orbit coupling, by independent particles, with the shift that would give HSE06's gap without the coupling, and without excitons, local fields or phonons", "program": "dft", "known_error": "In our tests it missed 15 measured gaps of compounds of Tl, Pb or Bi by 0.4 eV on average, mostly too low, and eight refractive indices were 4% too high."}, "notes": ["Each transition is smeared by 0.1 eV, which limits how well an onset is placed.", "The onsets share the error of HSE06's gap. In our tests on eight compounds of Cr, Fe, Co or Ni without moments, HSE06's gap was always wider than the measured one, by 0.5 to 2.3 eV, about as much as it lay above plain r²SCAN's.", "The remaining notes are on the crystal's structure and ground state.", "Nearly all the compounds of Fr and Po from which the hull is built are copies of like elements' compounds, so a missing competing phase is likelier than usual.", "The ground state's two gaps alone don't show whether spin–orbit coupling has inverted the bands.", "Without spin–orbit coupling, the gap in r²SCAN+rVV10 of a compound of Pb, Bi or Po can be far wider than the real one, as it is in PbTe and Bi₂Te₃.", "With spin–orbit coupling a gap in r²SCAN+rVV10 is usually too narrow, unless the bands are inverted, so it needn't be nearer the real one than the gap without."], "caution": "Some of these results are doubtful; see the notes after them.", "values": {"refractive_index_at_long_wavelengths": 2.81, "electronic_permittivity": 8.02, "refractive_index_at_589_nm": 3.41, "refractive_index_at_589_nm_by_polarisation": {"along a": 4.33, "along b": 3.44, "along c": 2.45}, "birefringence_at_long_wavelengths": 0.91, "birefringence_at_589_nm": 1.88, "abbe_number": null, "onset_of_direct_absorption_at_1_per_μm_eV": 1.4, "onset_above_band_gap_eV": 0.43, "onset_of_direct_absorption_at_10_per_μm_eV": 1.66, "direct_absorption_at_589_nm_per_μm": 25, "efficiency_of_an_ideal_solar_cell_0.5_μm_thick_by_direct_absorption_percent": 20.2}, "structure": {"cell": {"a": 4.008, "b": 8.609, "c": 11.66}, "sites": [["Fr", "4i", 0, 0, 0.3026], ["Ni", "2b", 0, 0.5, 0.5], ["Po", "4g", 0, 0.2, 0]], "relaxed_in": "r²SCAN+rVV10", "starting_structure": "a guess, made by putting other elements into a structure that learned potentials had estimated from like compounds, and scaling its cell"}, "ground_state": {"method": "r²SCAN+rVV10", "program": "dft", "energy_above_hull_meV_per_atom": 139, "magnetic_order": "none"}, "notes_on_the_results": {"notes": ["Every transition is moved up by 0.64 eV, which without the coupling would make the least direct gap 1.46 eV, as in HSE06. The coupling narrows r²SCAN's least direct gap by 0.07 eV, to 0.75 eV, which the shift makes 1.40 eV. It narrows r²SCAN's band gap by 0.19 eV, and the same change turns the 1.16 eV in HSE06 into 0.97 eV.", "The absorption at 589 nm is rough: near that height above the edge, a sum on this k-mesh without the coupling is up to 140% off the converged absorption. The absorption that is given below without the coupling is the converged one.", "Some polarisation reaches 1 per μm at 1.40 eV, and at 1.49 eV all of them do, a spread of 0.09 eV. By axis, it is first reached at 1.40 eV along a, 1.40 eV along b and 1.49 eV along c.", "Up to 8 eV, the mean ε₂, smoothed by 0.1 eV, has peaks of 9.3 at 2.3 eV, 6.4 at 3.8 eV, 5.9 at 5.7 eV and 4.1 at 7.4 eV.", "Light of 589 nm lies above the direct gap, so the index there is the real part of a complex one, which we haven't tested and which can change fast with the wavelength. The mean index doesn't rise from 656 nm to 486, where it is 3.31 and 2.53, so it has no Abbe number.", "The mean indices, the absorption, its onsets and the efficiency are from n and k averaged over the three principal polarisations, whose permittivities are the eigenvalues of the complex tensor. The electronic permittivity is the mean of those eigenvalues in the static limit, and so needn't be the mean index squared. At 589 nm the three polarisations have indices of 2.45, 3.44 and 4.33, and coefficients 4πk/λ of 6.3, 17 and 51 per μm. Where the polarisations differ much, a real film or powder can be far from their mean, depending on its grains' size and orientation.", "Sunlight (AM1.5G) offers 49.8 mA/cm² above the band gap of 0.97 eV, of which a film 500 nm thick on a mirror, with no reflection at its front, absorbs 32.7 by direct transitions. With only the radiative loss of a perfect absorber with that gap, a film's efficiency would be 20.2%. With so indirect a gap a real film also absorbs with a phonon's help, as silicon does, and could be far more efficient.", "Without the coupling, by the same functional and shift, absorption would reach 1 per μm at 1.62 eV, which is 0.46 eV above its band gap of 1.16 eV; at 589 nm the absorption would be 5.2 per μm and the index 3.93; a film's efficiency would be 20.3%.", "HSE06's own gap with the coupling is 0.56 eV, where this spectrum takes 0.97."]}, "run_times": {"this_property": ["r²SCAN single point, 2 runs (5 atoms): 7 s (48 k-points) and 37 s (288 k-points) on 4 vCPUs.", "r²SCAN single point with band energies, 3 runs (5 atoms, 135 k-points): from 12 s (bands at 29 k-points) to 26 s (bands at 25 k-points) on 4 vCPUs, summing to 55 s.", "HSE06 single point with band energies (5 atoms, 135 k-points, bands at 8 k-points): 33 s on 32 vCPUs (Intel Xeon).", "r²SCAN+SOC single point with band energies (5 atoms, 80 k-points, with a search for the band edges over many further k-points): 3.0 min on 16 vCPUs (Intel Xeon).", "r²SCAN+SOC ground state and band symmetries (5 atoms, 6×6×6 k-mesh): 64 s on 16 vCPUs (Intel Xeon).", "r²SCAN+SOC single point with independent-particle optics (5 atoms, 135 k-points, 3,645-point k-mesh for the optics, 80 empty bands): 47 min on 16 vCPUs (Intel Xeon).", "r²SCAN single point with independent-particle optics (5 atoms, 135 k-points, 3,645-point k-mesh for the optics, 40 empty bands): 3.9 min on 16 vCPUs (Intel Xeon).", "r²SCAN single point with independent-particle optics (5 atoms, 160 k-points, 40 empty bands, k·p interpolation between the k-points): 17 min on 4 vCPUs (Intel Xeon).", "Together these used 16 vCPU-hours."]}}